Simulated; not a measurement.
{"formula": "Pd2ZrAl", "space_group": "Fm-3m", "property": "relaxed structure and ground state", "method": {"name": "optB88-vdW", "program": "VASP 6.6.1", "in_general": "The crystal is relaxed with density functional theory in VASP, a plane-wave PAW code, using optB88-vdW, a nonlocal van der Waals functional, with spin. DFT starts from a learned potential's guess (PET-MAD or PET-OMat) where that lies near the starting structure, and from the starting structure too where the guess goes far. A few collinear magnetic orders are tried wherever a moment survives, and the relaxation keeps the starting symmetry unless such an order lowers it. All this is at 0 K, for perfectly ordered crystals, without zero-point energy, spin–orbit coupling or a Hubbard U. VASP gives the energies, forces and stresses, and our own optimiser moves the atoms and the cell, with the stress corrected for the finite cutoff."}, "values": {"volume_Å3_per_atom": 16.8, "density_g_per_cm3": 8.18, "formation_energy_eV_per_atom": -0.819, "band_gap_eV": 0.0, "magnetic_order": "none"}, "structure": {"cell": {"a": 6.454}, "sites": [["Pd", "8c", 0.25, 0.25, 0.25], ["Zr", "4a", 0, 0, 0], ["Al", "4b", 0.5, 0.5, 0.5]], "relaxed_in": "optB88-vdW", "starting_structure": "a calculated one from the Materials Project", "before_relaxation": {"space_group": "Fm-3m", "cell": {"a": 6.425}, "sites": [["Pd", "8c", 0.25, 0.25, 0.25], ["Zr", "4a", 0, 0, 0], ["Al", "4b", 0.5, 0.5, 0.5]]}}, "notes_on_the_results": {"notes": ["Relaxed Pd₂ZrAl: space group Fm-3m, 4 atoms in the primitive cell, 16.80 Å³ per atom, 8.18 g/cm³", "Neighbours: Pd has 4 Al at 2.79 Å, 4 Zr at 2.79 Å and 6 Pd at 3.23 Å. Zr has 8 Pd at 2.79 Å and 6 Al at 3.23 Å. Al has 8 Pd at 2.79 Å and 6 Zr at 3.23 Å.", "Formation energy: −0.819 eV per atom, from fcc Pd (space group Fm-3m, ferromagnetic in optB88-vdW, unlike the real metal), hcp Zr (space group P6_3/mmc) and fcc Al (space group Fm-3m).", "Magnetism: no moments. No lower state came from starting with parallel spins.", "Band gap (optB88-vdW): none, so it is a metal. The density of states at the Fermi level, averaged over about 0.1 eV, is 0.71 per eV per atom."]}, "run_times": {"this_calculation": ["VASP, optB88-vdW single point, 3 runs (4 atoms, light settings): from 19 s (7×7×7 k-mesh) to 30 s (7×7×7 k-mesh, spin-polarised) on 16 vCPUs, summing to 70 s.", "The learned potential PET-OMat, finite-difference Hessian to precondition DFT's relaxation, 2 runs (4 atoms): 9 to 10 s each on 4 vCPUs (Intel Xeon).", "VASP, optB88-vdW relaxation, 2 runs (4 atoms, 3 steps): 47 s (7×7×7 k-mesh) and 1.9 min (12×12×12 k-mesh) on 16 vCPUs.", "VASP, optB88-vdW single point with band energies (4 atoms, 9×9×9 k-mesh, bands at 72 k-points): 47 s on 16 vCPUs (AMD EPYC).", "Together these used 75 vCPU-minutes."]}}